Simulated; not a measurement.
{"formula": "NiSnF4", "space_group": "C2", "property": "magnetic ordering temperature, exchange couplings and magnons", "method": {"name": "r²SCAN+U+rVV10 (U = 2.4 eV on Ni) fit to collinear orders' energies, with a classical Monte Carlo", "program": "The DFT code and UppASD 6.0.2", "known_error": "On oxides and fluorides with a U it was mostly too low, and came within a quarter of the measured ordering temperature for 7 of 9 in our first test but only 1 of 11 in a second, where it gave 0.1 to 2 times the measured one, and it was far too high for a ferromagnetic iodide."}, "notes": ["The couplings are from the energies of collinear orders, with the relaxed crystal held. 15 runs were made, in cells of up to 24 atoms. The k-meshes have 30 to 60 points.", "The Curie–Weiss temperature is much rougher than an ordering temperature, and can have the wrong sign where couplings compete.", "A coupling's neighbours are the number of such pairs that an atom of its first site has, on average.", "With the same couplings, quantum spins S would have mean-field and Curie–Weiss temperatures (S + 1)/S times as large as these classical ones.", "With a U the couplings and magnons may still be too strong. Classical spins order too low, which can hide that in the temperature.", "An element's sites are numbered as they come in the structure.", "The values leave out spin–orbit coupling.", "The remaining notes are on the crystal's structure and ground state.", "In our tests on five chlorides and bromides, the gap in r²SCAN with a U was up to 1.5 eV too narrow. We have tested no fluoride, whose gap may be several eV too narrow.", "r²SCAN+U+rVV10 can choose the wrong magnetic order, or give one to a crystal that really has none."], "caution": "The crystal's structure or ground state is in some doubt; see the notes after the results.", "structure": {"cell": {"a": 13.128, "b": 5.446, "c": 4.887, "beta": 109.1}, "sites": [["Ni", "2a", 0, 0, 0], ["Ni", "2b", 0, 0.4713, 0.5], ["Sn", "4c", 0.2127, 0.6195, 0.237], ["F", "4c", 0.057, 0.7301, 0.2949], ["F", "4c", 0.0661, 0.2432, 0.2983], ["F", "4c", 0.1403, 0.455, 0.8318], ["F", "4c", 0.1515, 0.9372, 0.9743]], "relaxed_in": "r²SCAN+U+rVV10 (U = 2.4 eV on Ni)", "starting_structure": "a calculated one from the Alexandria database"}, "values": {"curie_temperature_K": 23, "mean_field_temperature_K": 45, "curie_weiss_temperature_K": -47, "model_keeps_the_order": true, "magnon_bandwidth_meV": 12, "mean_spins_with_what_they_induce_μB": {"Ni1": 2.0, "Ni2": 2.0}, "chief_couplings": [{"pair": "Ni1–Ni2", "distance_Å": 3.54, "neighbours": 2, "spins": "opposed", "J_meV": -1.69}, {"pair": "Ni1–Ni2", "distance_Å": 3.78, "neighbours": 2, "spins": "opposed", "J_meV": -4.14}, {"pair": "Ni1–Ni2", "distance_Å": 6.21, "neighbours": 2, "spins": "opposed", "J_meV": -0.13}, {"pair": "Ni2–Ni2", "distance_Å": 4.89, "neighbours": 2, "spins": "parallel", "J_meV": -0.04}, {"pair": "Ni2–Ni2", "distance_Å": 5.45, "neighbours": 2, "spins": "parallel", "J_meV": -0.07}, {"pair": "Ni1–Ni1", "distance_Å": 5.45, "neighbours": 2, "spins": "parallel", "J_meV": -0.19}]}, "ground_state": {"method": "r²SCAN+U+rVV10", "program": "dft", "energy_above_hull_meV_per_atom": 47, "magnetic_order": "ferrimagnetic"}, "notes_on_the_results": {"notes": ["They are fitted to E = −Σ J e·e over pairs of unit vectors, so a positive J favours parallel spins. There are 7 couplings, out to 6.2 Å, which take in those of longer bonds. Of the couplings, 1 is too small to tell from none, and taken as none. The fit misses the energies by 0.02 meV per spin, where those energies span 12 meV per spin.", "All of one atom's couplings add up to: Ni1 +11.5, Ni2 +11.7 meV. In such a sum each counts as positive where it favours this order. In the model, parallel spins lie 12 meV per spin above this order, with the structure held.", "In the model this order is stable against every small turn, so no spiral, canting or other order lies lower.", "The magnons are from linear spin-wave theory without anisotropy, and long waves travel at 4.3 km/s in the fastest direction and 1.6 in the slowest.", "The remaining notes are on the crystal's structure and ground state.", "Another structure of this formula, one from Alexandria in space group P-1, lies 31 meV per atom below the crystal.", "Its opposed Ni moments are equal, as in an antiferromagnet, and it counts as ferrimagnetic only because no symmetry relates their sites."]}, "run_times": {"this_property": ["r²SCAN+U+rVV10 single point, 2 runs (12 atoms, 60 k-points, spin-polarised): 31 s each on 4 vCPUs (AMD EPYC).", "r²SCAN+U+rVV10 single point, 13 runs (24 atoms, spin-polarised): from 8 s (32 k-points) to 30 s (36 k-points) on 16 vCPUs (AMD EPYC), summing to 3.8 min.", "UppASD, classical Heisenberg Monte Carlo temperature scan with the model's ground state and spin waves (2 spins and 9 couplings per cell, supercells of some thousands of spins): 22 s on 16 vCPUs (AMD EPYC).", "Together these used 70 vCPU-minutes."]}}